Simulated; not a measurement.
{"formula": "KGdCl4", "space_group": "P-1", "property": "band gap", "method": {"name": "HSE06, without phonons or spin–orbit coupling", "program": "dft", "known_error": "In our tests on ten ionic halides to which it gave 4 to 6 eV, HSE06 was 1.1 to 2.6 eV narrower than the measured band gap."}, "notes": ["Whether the gap is direct is judged in the zone of the magnetic cell, which is twice as large as the crystal's primitive cell and folds its bands.", "HSE06 with spin–orbit coupling isn't set up here for magnets.", "The remaining notes are on the crystal's structure and ground state.", "r²SCAN+rVV10 can choose the wrong magnetic order, or give one to a crystal that really has none."], "caution": "The crystal's structure or ground state is in some doubt; see the notes after the results.", "values": {"band_gap_eV": 5.85, "gap_type": "direct", "least_direct_gap_eV": 5.85, "band_gap_with_spin_orbit_eV": null}, "structure": {"cell": {"a": 6.476, "b": 6.755, "c": 7.586, "alpha": 89.53, "beta": 91.26, "gamma": 80.59}, "sites": [["K", "2i", 0.2228, 0.2104, 0.0414], ["Gd", "2i", 0.2042, 0.7045, 0.4434], ["Cl", "2i", 0.0767, 0.4977, 0.7245], ["Cl", "2i", 0.101, 0.9924, 0.6968], ["Cl", "2i", 0.3512, 0.7506, 0.1278], ["Cl", "2i", 0.4176, 0.2997, 0.4052]], "relaxed_in": "r²SCAN+rVV10", "starting_structure": "a guess, made by putting other elements into another crystal's structure, and relaxing or resizing it with learned potentials"}, "ground_state": {"method": "r²SCAN+rVV10", "program": "dft", "energy_above_hull_meV_per_atom": 20, "band_gap_eV": 3.93, "magnetic_order": "antiferromagnetic", "kind_of_order_is_decided_in_this_method": false}, "notes_on_the_results": {"notes": ["The remaining notes are on the crystal's structure and ground state.", "Learned potentials relaxed some other structures of this formula and put them higher, and DFT didn't calculate them, so one may still be lower.", "The magnetic order is undecided, since the lowest states are too close to rank with confidence."]}, "run_times": {"this_property": ["HSE06 single point with band energies (24 atoms, 12 k-points, bands at 6 k-points, spin-polarised): 52 s on 32 vCPUs (Intel Xeon)."]}}